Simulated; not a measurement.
{"formula": "BaH2", "space_group": "Pnma", "property": "relaxed structure and ground state", "method": {"name": "RPBE", "program": "dft", "in_general": "The crystal is relaxed with density functional theory in a plane-wave PAW code, using RPBE, a GGA functional, with spin. DFT starts from a learned potential's guess (PET-MAD or PET-OMat) where that lies near the starting structure, and from the starting structure too where the guess goes far. A few collinear magnetic orders are tried wherever a moment survives, and the relaxation keeps the starting symmetry unless such an order lowers it. All this is at 0 K, for perfectly ordered crystals, without zero-point energy, spin–orbit coupling, a Hubbard U or long-range dispersion forces."}, "values": {"volume_Å3_per_atom": 19.46, "density_g_per_cm3": 3.96, "formation_energy_eV_per_atom": -0.444, "band_gap_eV": 3.07, "least_direct_gap_eV": 3.57, "magnetic_order": "none"}, "structure": {"cell": {"a": 6.96, "b": 4.217, "c": 7.955}, "sites": [["Ba", "4c", 0.2386, 0.25, 0.1116], ["H", "4c", 0.3563, 0.25, 0.4279], ["H", "4c", 0.4722, 0.25, 0.8231]], "relaxed_in": "RPBE", "starting_structure": "a measured one from the Crystallography Open Database", "before_relaxation": {"space_group": "Pnma", "cell": {"a": 6.792, "b": 4.168, "c": 7.858}, "sites": [["Ba", "4c", 0.2397, 0.25, 0.1114], ["H", "4c", 0.354, 0.25, 0.4135], ["H", "4c", 0.457, 0.25, 0.826]]}}, "measured": ["Measured at an unlisted temperature: a = 6.792 Å, b = 4.168 Å and c = 7.858 Å (Zeitschrift für Kristallographie 209, 458, 1994; COD 8103886). The relaxed volume is 5.0% larger. In the measured cell, the relaxed fractional coordinates put every atom but H within 0.01 Å of its measured place, and every H within 0.12 Å. A measured place of H is often rough, above all where it was found with X-rays, which hardly see H and put it too near the atom that it is bonded to."], "notes_on_the_results": {"notes": ["Relaxed BaH₂: space group Pnma, 12 atoms in the primitive cell, 19.46 Å³ per atom, 3.96 g/cm³", "Neighbours: Ba has 9 H at 2.65 to 3.07 Å. H1 has 4 Ba (3 at 2.65 and 1 at 2.68 Å). H2 has 5 Ba (1 at 2.81, 2 at 2.96 and 2 at 3.07 Å).", "Formation energy: −0.444 eV per atom, from bcc Ba (space group Im-3m) and H₂ molecules.", "Magnetism: no moments survive from a start with parallel spins.", "Band gap (RPBE): 3.07 eV, indirect, from a point near k = (0.25, 0, 0) to a point near k = (0.42, 0.35, 0.04). The least direct gap is 3.57 eV, at a point near k = (0, 0, 0.27). Here k is in the reciprocal axes of the conventional cell."]}, "run_times": {"this_calculation": ["RPBE single point, 2 runs (12 atoms): 9 s (54 k-points, spin-polarised) and 13 s (168 k-points) on 4 vCPUs (Intel Xeon).", "RPBE relaxation (12 atoms, 54 k-points, 5 steps): 11 s on 4 vCPUs (Intel Xeon).", "RPBE single point with band energies, 3 runs (12 atoms, 54 k-points): from 9 s (bands at 30 k-points) to 14 s (bands at 69 k-points) on 4 vCPUs (Intel Xeon), summing to 33 s.", "Together these used 4.4 vCPU-minutes."]}}